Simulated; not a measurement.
{"series": "A free film of a compound in the phase tetragonal (P4₂/nmc) with (001) faces, 4 layers of cations thick, at its crystal's own lattice, bare", "what_changes": "the compound", "about": "These values are gathered from the members' own records, and the series may have further members that aren't given here. A pair of members is compared in the methods that have both. The methods disagree on it if two put it in opposite orders, each by more than any stated margin, and it's otherwise too close to tell if one is within that margin. Signs are counted likewise. A percentage is null where the mean size is within the margin. Agreement between methods doesn't show that they're right.", "quantities": [{"quantity": "the mean surface energy of its two faces, in J/m²", "methods_and_checks": ["Single points, in VASP unless another code is named, on r²SCAN+rVV10 structures that the learned potential PET-MAD searched, at 0 K with static nuclei. One-shot HSE06 is HSE06's energy and levels on r²SCAN+rVV10's orbitals, without self-consistency. r²SCAN+rVV10's bare surface energies, as means over Wulff shapes, against 17 measured on oxides, nearly all by calorimetry on powders: 28% off on average (our mark is 25%), and 7 are too large in size; the changes between them are 79% off (mark 50%), and 37 of 49 go the right way. This missed our marks. The measurements disagree too: monoclinic ZrO2 has 3.45 J/m² by its heat of solution (Radha et al., 2009), and 1.93 by that of adsorbing water (Drazin and Castro, 2015). r²SCAN+rVV10's shifts of the outer atoms, against 18 from diffraction on TiO2, Al2O3, MgO and ZnO: 64% off on average (our mark is 40%), and 12 are too large in size; 16 of 18 have the right sign. This missed our marks. A search with twice the effort, from another seed, found a lower form, by over 0.02 J/m², in 0 of 40 bare films that keep their phase. The largest gain was 0.00 J/m², or 0% of their mean surface energy. The records give the forms so found, but a film with no such start may have missed as much."], "members": [{"member": "HfO2", "note": "A film that we count as having left this phase is 0.08 J/m² lower in r²SCAN+rVV10.", "r²SCAN+rVV10": 1.753, "r²SCAN": 1.471, "PBEsol": 1.428, "LDA": 1.729, "one-shot HSE06": 1.322, "HSE06": 1.318}, {"member": "ZrO2", "r²SCAN+rVV10": 1.629, "r²SCAN": 1.37, "PBEsol": 1.338, "LDA": 1.645, "one-shot HSE06": 1.254, "HSE06": 1.258}, {"member": "Hf0.5Zr0.5O2", "note": "A film that we count as having left this phase is 0.06 J/m² lower in r²SCAN+rVV10.", "r²SCAN+rVV10": 1.682, "r²SCAN": 1.411, "PBEsol": 1.379, "LDA": 1.685, "one-shot HSE06": 1.281, "HSE06": 1.282}], "agreement": {"margin": 0.02, "all methods": {"on_each_member's_sign": {"agree": 3, "disagree": 0}, "on_each_pair's_order": {"agree": 3, "disagree": 0}}, "r²SCAN against r²SCAN+rVV10": {"on_each_member's_sign": {"agree": 3, "disagree": 0}, "on_each_pair's_order": {"agree": 3, "disagree": 0}, "mean_difference": -0.271, "mean_absolute_difference_as_percent_of_the_mean_size": 16.0, "mean_absolute_difference_in_changes_between_members_as_percent_of_their_mean_size": 18.5}, "PBEsol against r²SCAN+rVV10": {"on_each_member's_sign": {"agree": 3, "disagree": 0}, "on_each_pair's_order": {"agree": 3, "disagree": 0}, "mean_difference": -0.306, "mean_absolute_difference_as_percent_of_the_mean_size": 18.1, "mean_absolute_difference_in_changes_between_members_as_percent_of_their_mean_size": 27.4}, "LDA against r²SCAN+rVV10": {"on_each_member's_sign": {"agree": 3, "disagree": 0}, "on_each_pair's_order": {"agree": 3, "disagree": 0}, "mean_difference": -0.00167, "mean_absolute_difference_as_percent_of_the_mean_size": 0.8, "mean_absolute_difference_in_changes_between_members_as_percent_of_their_mean_size": 32.3}, "one-shot HSE06 against r²SCAN+rVV10": {"on_each_member's_sign": {"agree": 3, "disagree": 0}, "on_each_pair's_order": {"agree": 3, "disagree": 0}, "mean_difference": -0.402, "mean_absolute_difference_as_percent_of_the_mean_size": 23.8, "mean_absolute_difference_in_changes_between_members_as_percent_of_their_mean_size": 45.2}, "HSE06 against r²SCAN+rVV10": {"on_each_member's_sign": {"agree": 3, "disagree": 0}, "on_each_pair's_order": {"agree": 3, "disagree": 0}, "mean_difference": -0.402, "mean_absolute_difference_as_percent_of_the_mean_size": 23.8, "mean_absolute_difference_in_changes_between_members_as_percent_of_their_mean_size": 51.6}}}, {"quantity": "the film's energy over the compound's usual crystal, in meV per cation", "methods_and_checks": ["Single points, in VASP unless another code is named, on r²SCAN+rVV10 structures that the learned potential PET-MAD searched, at 0 K with static nuclei. One-shot HSE06 is HSE06's energy and levels on r²SCAN+rVV10's orbitals, without self-consistency. r²SCAN+rVV10's bare surface energies, as means over Wulff shapes, against 17 measured on oxides, nearly all by calorimetry on powders: 28% off on average (our mark is 25%), and 7 are too large in size; the changes between them are 79% off (mark 50%), and 37 of 49 go the right way. This missed our marks. The measurements disagree too: monoclinic ZrO2 has 3.45 J/m² by its heat of solution (Radha et al., 2009), and 1.93 by that of adsorbing water (Drazin and Castro, 2015). r²SCAN+rVV10's shifts of the outer atoms, against 18 from diffraction on TiO2, Al2O3, MgO and ZnO: 64% off on average (our mark is 40%), and 12 are too large in size; 16 of 18 have the right sign. This missed our marks. A search with twice the effort, from another seed, found a lower form, by over 0.02 J/m², in 0 of 40 bare films that keep their phase. The largest gain was 0.00 J/m², or 0% of their mean surface energy. The records give the forms so found, but a film with no such start may have missed as much."], "members": [{"member": "HfO2", "note": "A film that we count as having left this phase is 0.08 J/m² lower in r²SCAN+rVV10.", "r²SCAN+rVV10": 823.0, "r²SCAN": 730.9, "PBEsol": 701.4, "LDA": 800.4, "one-shot HSE06": 679.8, "HSE06": 677.6}, {"member": "ZrO2", "r²SCAN+rVV10": 718.0, "r²SCAN": 632.3, "PBEsol": 618.4, "LDA": 718.0, "one-shot HSE06": 602.2, "HSE06": 602.7}, {"member": "Hf0.5Zr0.5O2", "note": "A film that we count as having left this phase is 0.06 J/m² lower in r²SCAN+rVV10.", "r²SCAN+rVV10": 767.4, "r²SCAN": 678.2, "PBEsol": 658.1, "LDA": 758.4, "one-shot HSE06": 638.0, "HSE06": 637.2}], "agreement": {"margin": 3.0, "all methods": {"on_each_member's_sign": {"agree": 3, "disagree": 0}, "on_each_pair's_order": {"agree": 3, "disagree": 0}}, "r²SCAN against r²SCAN+rVV10": {"on_each_member's_sign": {"agree": 3, "disagree": 0}, "on_each_pair's_order": {"agree": 3, "disagree": 0}, "mean_difference": -89.0, "mean_absolute_difference_as_percent_of_the_mean_size": 11.6, "mean_absolute_difference_in_changes_between_members_as_percent_of_their_mean_size": 6.1}, "PBEsol against r²SCAN+rVV10": {"on_each_member's_sign": {"agree": 3, "disagree": 0}, "on_each_pair's_order": {"agree": 3, "disagree": 0}, "mean_difference": -110.0, "mean_absolute_difference_as_percent_of_the_mean_size": 14.3, "mean_absolute_difference_in_changes_between_members_as_percent_of_their_mean_size": 21.0}, "LDA against r²SCAN+rVV10": {"on_each_member's_sign": {"agree": 3, "disagree": 0}, "on_each_pair's_order": {"agree": 3, "disagree": 0}, "mean_difference": -10.5, "mean_absolute_difference_as_percent_of_the_mean_size": 1.4, "mean_absolute_difference_in_changes_between_members_as_percent_of_their_mean_size": 21.5}, "one-shot HSE06 against r²SCAN+rVV10": {"on_each_member's_sign": {"agree": 3, "disagree": 0}, "on_each_pair's_order": {"agree": 3, "disagree": 0}, "mean_difference": -129.0, "mean_absolute_difference_as_percent_of_the_mean_size": 16.8, "mean_absolute_difference_in_changes_between_members_as_percent_of_their_mean_size": 26.1}, "HSE06 against r²SCAN+rVV10": {"on_each_member's_sign": {"agree": 3, "disagree": 0}, "on_each_pair's_order": {"agree": 3, "disagree": 0}, "mean_difference": -130.0, "mean_absolute_difference_as_percent_of_the_mean_size": 16.9, "mean_absolute_difference_in_changes_between_members_as_percent_of_their_mean_size": 28.7}}}, {"quantity": "the film's gap, in eV", "methods_and_checks": ["Single points, in VASP unless another code is named, on r²SCAN+rVV10 structures that the learned potential PET-MAD searched, at 0 K with static nuclei. One-shot HSE06 is HSE06's energy and levels on r²SCAN+rVV10's orbitals, without self-consistency. The crystals' ionisation energies in HSE06, one-shot or self-consistent, against 9 from photoemission on oxides and GaN: 7% off on average (our mark is 10%), and 3 are too large in size; the changes between them are 71% off (mark 50%), and 24 of 27 go the right way. This missed our marks. A search with twice the effort, from another seed, found a lower form, by over 0.02 J/m², in 0 of 40 bare films that keep their phase. The largest gain was 0.00 J/m², or 0% of their mean surface energy. The records give the forms so found, but a film with no such start may have missed as much. One-shot gaps are wider than self-consistent ones by 10% in TiO2, 32% in CeO2, and within 5% of them in our other compounds that had both."], "members": [{"member": "HfO2", "note": "A film that we count as having left this phase is 0.08 J/m² lower in r²SCAN+rVV10.", "r²SCAN+rVV10": 4.24, "one-shot HSE06": 5.51, "HSE06": 5.39}, {"member": "ZrO2", "r²SCAN+rVV10": 3.94, "one-shot HSE06": 5.16, "HSE06": 5.04}, {"member": "Hf0.5Zr0.5O2", "note": "A film that we count as having left this phase is 0.06 J/m² lower in r²SCAN+rVV10.", "r²SCAN+rVV10": 4.11, "one-shot HSE06": 5.34, "HSE06": 5.23}], "agreement": {"margin": 0.05, "all methods": {"on_each_member's_sign": {"agree": 3, "disagree": 0}, "on_each_pair's_order": {"agree": 3, "disagree": 0}}, "one-shot HSE06 against r²SCAN+rVV10": {"on_each_member's_sign": {"agree": 3, "disagree": 0}, "on_each_pair's_order": {"agree": 3, "disagree": 0}, "mean_difference": 1.24, "mean_absolute_difference_as_percent_of_the_mean_size": 30.3, "mean_absolute_difference_in_changes_between_members_as_percent_of_their_mean_size": 16.7}, "HSE06 against r²SCAN+rVV10": {"on_each_member's_sign": {"agree": 3, "disagree": 0}, "on_each_pair's_order": {"agree": 3, "disagree": 0}, "mean_difference": 1.12, "mean_absolute_difference_as_percent_of_the_mean_size": 27.4, "mean_absolute_difference_in_changes_between_members_as_percent_of_their_mean_size": 16.7}}}, {"quantity": "the crystal's ionisation energy through the film's faces, as their mean, in eV", "methods_and_checks": ["Single points, in VASP unless another code is named, on r²SCAN+rVV10 structures that the learned potential PET-MAD searched, at 0 K with static nuclei. One-shot HSE06 is HSE06's energy and levels on r²SCAN+rVV10's orbitals, without self-consistency. The crystals' ionisation energies in HSE06, one-shot or self-consistent, against 9 from photoemission on oxides and GaN: 7% off on average (our mark is 10%), and 3 are too large in size; the changes between them are 71% off (mark 50%), and 24 of 27 go the right way. This missed our marks. A search with twice the effort, from another seed, found a lower form, by over 0.02 J/m², in 0 of 40 bare films that keep their phase. The largest gain was 0.00 J/m², or 0% of their mean surface energy. The records give the forms so found, but a film with no such start may have missed as much. One-shot gaps are wider than self-consistent ones by 10% in TiO2, 32% in CeO2, and within 5% of them in our other compounds that had both."], "members": [{"member": "HfO2", "note": "A film that we count as having left this phase is 0.08 J/m² lower in r²SCAN+rVV10.", "r²SCAN+rVV10": 8.18, "one-shot HSE06": 8.9, "HSE06": 8.92}, {"member": "ZrO2", "r²SCAN+rVV10": 7.98, "one-shot HSE06": 8.71, "HSE06": 8.73}, {"member": "Hf0.5Zr0.5O2", "note": "A film that we count as having left this phase is 0.06 J/m² lower in r²SCAN+rVV10.", "r²SCAN+rVV10": 8.08, "one-shot HSE06": 8.8, "HSE06": 8.81}], "agreement": {"margin": 0.05, "all methods": {"on_each_member's_sign": {"agree": 3, "disagree": 0}, "on_each_pair's_order": {"agree": 3, "disagree": 0}}, "one-shot HSE06 against r²SCAN+rVV10": {"on_each_member's_sign": {"agree": 3, "disagree": 0}, "on_each_pair's_order": {"agree": 3, "disagree": 0}, "mean_difference": 0.723, "mean_absolute_difference_as_percent_of_the_mean_size": 9.0, "mean_absolute_difference_in_changes_between_members_as_percent_of_their_mean_size": 5.0}, "HSE06 against r²SCAN+rVV10": {"on_each_member's_sign": {"agree": 3, "disagree": 0}, "on_each_pair's_order": {"agree": 3, "disagree": 0}, "mean_difference": 0.74, "mean_absolute_difference_as_percent_of_the_mean_size": 9.2, "mean_absolute_difference_in_changes_between_members_as_percent_of_their_mean_size": 10.0}}}, {"quantity": "the mean surface stress, in N/m", "methods_and_checks": ["Single points, in VASP unless another code is named, on r²SCAN+rVV10 structures that the learned potential PET-MAD searched, at 0 K with static nuclei. One-shot HSE06 is HSE06's energy and levels on r²SCAN+rVV10's orbitals, without self-consistency. It hasn't been checked against measurements. A search with twice the effort, from another seed, found a lower form, by over 0.02 J/m², in 0 of 40 bare films that keep their phase. The largest gain was 0.00 J/m², or 0% of their mean surface energy. The records give the forms so found, but a film with no such start may have missed as much."], "members": [{"member": "HfO2", "note": "A film that we count as having left this phase is 0.08 J/m² lower in r²SCAN+rVV10.", "r²SCAN+rVV10": 2.21}, {"member": "ZrO2", "r²SCAN+rVV10": 1.85}, {"member": "Hf0.5Zr0.5O2", "note": "A film that we count as having left this phase is 0.06 J/m² lower in r²SCAN+rVV10.", "r²SCAN+rVV10": 2.02}]}]}